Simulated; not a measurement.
{"formula": "CaZn2Ge2", "space_group": "P4/nmm", "property": "relaxed structure and formation energy", "method": {"name": "r²SCAN", "program": "dft", "known_error": "On alloys and other crystals with few anions or none in our tests, it missed measured formation enthalpies by 0.05 eV per atom and volumes by 1.5% on average. Its competing phases and elements may have used any of our builds. Put on one zero, their energies agreed within 0.13 meV per atom in nine of ten, but about one magnetic run in fifty ended in another state."}, "notes": ["A learned potential took the relaxation's first steps, and DFT finished it. No distortion of lower symmetry was looked for, except any that an order of spins or orbitals brings, so the crystal may be unstable against one.", "The hull is built from a list of measured and predicted phases of these elements, in the same method. Most of those were relaxed by a learned potential and then loosely by DFT, which in a few left the potential's cell as it was.", "The states at the Fermi level are averaged over about 0.1 eV.", "A label such as Zn1 counts that element's sites, in the structure's order.", "The formation energy is relative to fcc Ca, hcp Zn and diamond Ge."], "values": {"formation_energy_eV_per_atom": -0.375, "energy_above_hull_meV_per_atom": 17, "cohesive_energy_eV_per_atom": 2.93, "band_gap_eV": 0.0, "states_at_fermi_level_per_eV_per_atom": 0.2, "unenhanced_sommerfeld_coefficient_mJ_per_K2_per_mol_of_atoms": 0.48, "density_g_per_cm3": 5.49, "volume_Å3_per_atom": 19.11, "magnetic_order": "none", "dimensions_of_bonding": 3, "is_polar": false, "nearest_neighbours_Å": {"Zn–Ge": 2.41, "Ca–Ge": 3.23}, "neighbours": {"Ca": "8 Ge (4 at 3.23 and 4 at 3.41 Å) and 8 Zn (4 at 3.24 and 4 at 3.39 Å)", "Zn1": "4 Ge at 2.57 Å, 4 Zn at 3.00 Å and 4 Ca at 3.39 Å", "Zn2": "5 Ge (1 at 2.41 and 4 at 2.56 Å) and 4 Ca at 3.24 Å", "Ge1": "4 Zn at 2.56 Å, 4 Ge at 3.00 Å and 4 Ca at 3.41 Å [distorted cuboctahedron]", "Ge2": "5 Zn (1 at 2.41 and 4 at 2.57 Å) and 4 Ca at 3.23 Å"}, "lowest_mixture_of_other_formulas": [{"formula": "Ca2Zn6Ge3", "space_group": "P-62m", "share_of_atoms": 0.55, "formation_energy_eV_per_atom": -0.373, "structure_is_from": "OQMD"}, {"formula": "CaZnGe", "space_group": "P6_3/mmc", "share_of_atoms": 0.3, "formation_energy_eV_per_atom": -0.624, "structure_is_from": "the Materials Project"}, {"formula": "Ge", "share_of_atoms": 0.15}], "energy_above_that_mixture_meV_per_atom": 17}, "measured": ["Measured on CaZn2Ge2 (I4/mmm): volume 19.23 Å³/atom (diffraction)."], "structure": {"origin_choice": 2, "cell": {"a": 4.244, "c": 10.61}, "sites": [["Ca", "2c", 0.25, 0.25, 0.2487], ["Zn", "2a", 0.75, 0.25, 0], ["Zn", "2c", 0.25, 0.25, 0.6357], ["Ge", "2b", 0.75, 0.25, 0.5], ["Ge", "2c", 0.25, 0.25, 0.8631]], "relaxed_in": "r²SCAN", "before_relaxation": {"source": "a calculated one from the Alexandria database", "space_group": "P4/nmm", "origin_choice": 2, "cell": {"a": 4.29, "c": 10.747}, "sites": [["Ca", "2c", 0.25, 0.25, 0.2497], ["Zn", "2a", 0.75, 0.25, 0], ["Zn", "2c", 0.25, 0.25, 0.6358], ["Ge", "2b", 0.75, 0.25, 0.5], ["Ge", "2c", 0.25, 0.25, 0.8636]]}}, "notes_on_the_results": {"notes": ["Another structure of this formula, a measured one (COD 7222658) in space group I4/mmm, lies 6 meV per atom above the crystal.", "The relaxed crystal is itself among the listed phases, one from Alexandria.", "No lower state came from starting with parallel spins.", "Its electrons could fill whole bands, but these overlap the next by at least 0.87 eV."]}, "run_times": {"relaxation_and_ground_state": ["The learned potential PET-MAD, first guess at the structure, which DFT may not use (10 atoms): 14 s on 4 vCPUs (Intel Xeon).", "r²SCAN single point, 5 runs (10 atoms): from 7 s (64 k-points, spin-polarised) to 13 s (432 k-points) on 4 vCPUs (AMD EPYC), summing to 50 s.", "r²SCAN relaxation (10 atoms, 196 k-points, 5 steps): 11 s on 4 vCPUs (AMD EPYC).", "r²SCAN single point with band energies, 2 runs (10 atoms, 256 k-points): 8 s (bands at 115 k-points) and 16 s (bands at 379 k-points) on 16 vCPUs (AMD EPYC).", "r²SCAN single point with band energies, 2 runs (10 atoms, 256 k-points): 16 s (bands at 28 k-points) and 22 s (bands at 57 k-points) on 4 vCPUs (AMD EPYC).", "Together these used 14 vCPU-minutes."]}}